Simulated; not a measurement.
{"series": "Responses to fields and strains: AlN with n Sc on cation sites, in a cell of 48 formula units, as a film at -1% strain", "what_changes": "the number n", "about": "These values are gathered from the members' own records, and the series may have further members that aren't given here. A pair of members is compared in the methods that have both. The methods disagree on it if two put it in opposite orders, each by more than any stated margin, and it's otherwise too close to tell if one is within that margin. Signs are counted likewise. A percentage is null where the mean size is within the margin. Agreement between methods doesn't show that they're right.", "quantities": [{"quantity": "the wurtzite phase's static permittivity along c", "methods_and_checks": ["DFT, for one domain at 0 K, from structures that the learned potential PET-MAD proposed. Each functional has its own relaxations. Against measurements, the static permittivity of stress-free cells in r²SCAN+rVV10 had errors of −35 to +15% (9 values) in AlN and its alloys."], "members": [{"member": "n = 0 (Al48N48)", "r²SCAN+rVV10": 8.97, "r²SCAN": 9.0, "PBEsol": 9.59, "LDA": 9.34}, {"member": "n = 4 (Al44Sc4N48)", "r²SCAN+rVV10": 9.7, "r²SCAN": 9.73, "PBEsol": 10.35, "LDA": 10.1}, {"member": "n = 8 (Al40Sc8N48)", "r²SCAN+rVV10": 10.51, "r²SCAN": 10.55, "PBEsol": 11.2, "LDA": 10.95}, {"member": "n = 12 (Al36Sc12N48)", "r²SCAN+rVV10": 11.41, "r²SCAN": 11.44, "PBEsol": 12.16, "LDA": 11.94}, {"member": "n = 13 (Al35Sc13N48)", "r²SCAN+rVV10": 11.49, "r²SCAN": 11.52, "PBEsol": 12.26, "LDA": 12.04}, {"member": "n = 16 (Al32Sc16N48)", "r²SCAN+rVV10": 12.2, "r²SCAN": 12.2, "PBEsol": 13.06, "LDA": 12.89}, {"member": "n = 20 (Al28Sc20N48)", "r²SCAN+rVV10": 13.06, "r²SCAN": 12.95, "PBEsol": 14.16, "LDA": 14.27}, {"member": "n = 24 (Al24Sc24N48)", "r²SCAN+rVV10": 15.85, "r²SCAN": 15.24}], "agreement": {"margin": 0.05, "all methods": {"on_each_member's_sign": {"agree": 8, "disagree": 0}, "on_each_pair's_order": {"agree": 28, "disagree": 0}}, "r²SCAN against r²SCAN+rVV10": {"on_each_member's_sign": {"agree": 8, "disagree": 0}, "on_each_pair's_order": {"agree": 28, "disagree": 0}, "mean_difference": -0.07, "mean_absolute_difference_as_percent_of_the_mean_size": 0.9, "mean_absolute_difference_in_changes_between_members_as_percent_of_their_mean_size": 7.6}, "PBEsol against r²SCAN+rVV10": {"on_each_member's_sign": {"agree": 7, "disagree": 0}, "on_each_pair's_order": {"agree": 21, "disagree": 0}, "mean_difference": 0.777, "mean_absolute_difference_as_percent_of_the_mean_size": 7.0, "mean_absolute_difference_in_changes_between_members_as_percent_of_their_mean_size": 10.6}, "LDA against r²SCAN+rVV10": {"on_each_member's_sign": {"agree": 7, "disagree": 0}, "on_each_pair's_order": {"agree": 21, "disagree": 0}, "mean_difference": 0.599, "mean_absolute_difference_as_percent_of_the_mean_size": 5.4, "mean_absolute_difference_in_changes_between_members_as_percent_of_their_mean_size": 17.6}}}, {"quantity": "the wurtzite phase's e33, in C/m²", "methods_and_checks": ["DFT, for one domain at 0 K, from structures that the learned potential PET-MAD proposed. Each functional has its own relaxations. Against measurements, the constants e of stress-free cells in r²SCAN+rVV10 had errors of −13 to +24% (14 values) in AlN and its alloys."], "members": [{"member": "n = 0 (Al48N48)", "r²SCAN+rVV10": 1.34, "r²SCAN": 1.29, "PBEsol": 1.4, "LDA": 1.46}, {"member": "n = 4 (Al44Sc4N48)", "r²SCAN+rVV10": 1.52, "r²SCAN": 1.47, "PBEsol": 1.59, "LDA": 1.66}, {"member": "n = 8 (Al40Sc8N48)", "r²SCAN+rVV10": 1.72, "r²SCAN": 1.66, "PBEsol": 1.79, "LDA": 1.88}, {"member": "n = 12 (Al36Sc12N48)", "r²SCAN+rVV10": 1.95, "r²SCAN": 1.88, "PBEsol": 2.03, "LDA": 2.15}, {"member": "n = 13 (Al35Sc13N48)", "r²SCAN+rVV10": 1.93, "r²SCAN": 1.86, "PBEsol": 2.02, "LDA": 2.14}, {"member": "n = 16 (Al32Sc16N48)", "r²SCAN+rVV10": 2.16, "r²SCAN": 2.06, "PBEsol": 2.28, "LDA": 2.43}, {"member": "n = 20 (Al28Sc20N48)", "r²SCAN+rVV10": 2.42, "r²SCAN": 2.27, "PBEsol": 2.64, "LDA": 2.95}, {"member": "n = 24 (Al24Sc24N48)", "r²SCAN+rVV10": 3.35, "r²SCAN": 3.05}], "agreement": {"margin": 0.015, "all methods": {"on_each_member's_sign": {"agree": 8, "disagree": 0}, "on_each_pair's_order": {"agree": 27, "disagree": 0, "too_close_to_tell": 1}}, "r²SCAN against r²SCAN+rVV10": {"on_each_member's_sign": {"agree": 8, "disagree": 0}, "on_each_pair's_order": {"agree": 28, "disagree": 0}, "mean_difference": -0.106, "mean_absolute_difference_as_percent_of_the_mean_size": 5.2, "mean_absolute_difference_in_changes_between_members_as_percent_of_their_mean_size": 11.9}, "PBEsol against r²SCAN+rVV10": {"on_each_member's_sign": {"agree": 7, "disagree": 0}, "on_each_pair's_order": {"agree": 20, "disagree": 0, "too_close_to_tell": 1}, "mean_difference": 0.101, "mean_absolute_difference_as_percent_of_the_mean_size": 5.4, "mean_absolute_difference_in_changes_between_members_as_percent_of_their_mean_size": 12.6}, "LDA against r²SCAN+rVV10": {"on_each_member's_sign": {"agree": 7, "disagree": 0}, "on_each_pair's_order": {"agree": 20, "disagree": 0, "too_close_to_tell": 1}, "mean_difference": 0.233, "mean_absolute_difference_as_percent_of_the_mean_size": 12.5, "mean_absolute_difference_in_changes_between_members_as_percent_of_their_mean_size": 32.4}}}, {"quantity": "the wurtzite phase's d33 with its plane clamped, in pm/V", "methods_and_checks": ["DFT, for one domain at 0 K, from structures that the learned potential PET-MAD proposed. Each functional has its own relaxations. Against measurements, the constants d of stress-free cells in r²SCAN+rVV10 had errors of −22 to +28% (9 values) in AlN and its alloys."], "members": [{"member": "n = 0 (Al48N48)", "r²SCAN+rVV10": 3.23, "r²SCAN": 3.13, "PBEsol": 3.67, "LDA": 3.65}, {"member": "n = 4 (Al44Sc4N48)", "r²SCAN+rVV10": 4.25, "r²SCAN": 4.11, "PBEsol": 4.8, "LDA": 4.82}, {"member": "n = 8 (Al40Sc8N48)", "r²SCAN+rVV10": 5.48, "r²SCAN": 5.28, "PBEsol": 6.2, "LDA": 6.3}, {"member": "n = 12 (Al36Sc12N48)", "r²SCAN+rVV10": 7.1, "r²SCAN": 6.79, "PBEsol": 8.1, "LDA": 8.34}, {"member": "n = 13 (Al35Sc13N48)", "r²SCAN+rVV10": 7.18, "r²SCAN": 6.85, "PBEsol": 8.24, "LDA": 8.5}, {"member": "n = 16 (Al32Sc16N48)", "r²SCAN+rVV10": 9.13, "r²SCAN": 8.6, "PBEsol": 10.71, "LDA": 11.32}, {"member": "n = 20 (Al28Sc20N48)", "r²SCAN+rVV10": 12.3, "r²SCAN": 11.09, "PBEsol": 15.48, "LDA": 18.03}, {"member": "n = 24 (Al24Sc24N48)", "r²SCAN+rVV10": 24.04, "r²SCAN": 20.35}], "agreement": {"margin": 0.05, "all methods": {"on_each_member's_sign": {"agree": 8, "disagree": 0}, "on_each_pair's_order": {"agree": 28, "disagree": 0}}, "r²SCAN against r²SCAN+rVV10": {"on_each_member's_sign": {"agree": 8, "disagree": 0}, "on_each_pair's_order": {"agree": 28, "disagree": 0}, "mean_difference": -0.814, "mean_absolute_difference_as_percent_of_the_mean_size": 9.0, "mean_absolute_difference_in_changes_between_members_as_percent_of_their_mean_size": 16.0}, "PBEsol against r²SCAN+rVV10": {"on_each_member's_sign": {"agree": 7, "disagree": 0}, "on_each_pair's_order": {"agree": 21, "disagree": 0}, "mean_difference": 1.22, "mean_absolute_difference_as_percent_of_the_mean_size": 17.5, "mean_absolute_difference_in_changes_between_members_as_percent_of_their_mean_size": 27.5}, "LDA against r²SCAN+rVV10": {"on_each_member's_sign": {"agree": 7, "disagree": 0}, "on_each_pair's_order": {"agree": 21, "disagree": 0}, "mean_difference": 1.76, "mean_absolute_difference_as_percent_of_the_mean_size": 25.3, "mean_absolute_difference_in_changes_between_members_as_percent_of_their_mean_size": 50.9}}}, {"quantity": "the wurtzite phase's thickness coupling kt², in %", "methods_and_checks": ["DFT, for one domain at 0 K, from structures that the learned potential PET-MAD proposed. Each functional has its own relaxations. Against measurements, the coupling of stress-free cells in r²SCAN+rVV10 had errors of −4 to +94% (7 values) in AlN and its alloys."], "members": [{"member": "n = 0 (Al48N48)", "r²SCAN+rVV10": 5.2, "r²SCAN": 4.8, "PBEsol": 5.7, "LDA": 6.1}, {"member": "n = 4 (Al44Sc4N48)", "r²SCAN+rVV10": 7.0, "r²SCAN": 6.6, "PBEsol": 7.7, "LDA": 8.2}, {"member": "n = 8 (Al40Sc8N48)", "r²SCAN+rVV10": 9.2, "r²SCAN": 8.6, "PBEsol": 10.0, "LDA": 10.9}, {"member": "n = 12 (Al36Sc12N48)", "r²SCAN+rVV10": 12.0, "r²SCAN": 11.2, "PBEsol": 13.3, "LDA": 14.5}, {"member": "n = 13 (Al35Sc13N48)", "r²SCAN+rVV10": 12.0, "r²SCAN": 11.1, "PBEsol": 13.3, "LDA": 14.6}, {"member": "n = 16 (Al32Sc16N48)", "r²SCAN+rVV10": 15.4, "r²SCAN": 14.1, "PBEsol": 17.4, "LDA": 19.5}, {"member": "n = 20 (Al28Sc20N48)", "r²SCAN+rVV10": 20.5, "r²SCAN": 18.0, "PBEsol": 24.6, "LDA": 29.6}, {"member": "n = 24 (Al24Sc24N48)", "r²SCAN+rVV10": 36.5, "r²SCAN": 31.5}], "agreement": {"margin": 0.15, "all methods": {"on_each_member's_sign": {"agree": 8, "disagree": 0}, "on_each_pair's_order": {"agree": 27, "disagree": 0, "too_close_to_tell": 1}}, "r²SCAN against r²SCAN+rVV10": {"on_each_member's_sign": {"agree": 8, "disagree": 0}, "on_each_pair's_order": {"agree": 27, "disagree": 0, "too_close_to_tell": 1}, "mean_difference": -1.49, "mean_absolute_difference_as_percent_of_the_mean_size": 10.1, "mean_absolute_difference_in_changes_between_members_as_percent_of_their_mean_size": 14.7}, "PBEsol against r²SCAN+rVV10": {"on_each_member's_sign": {"agree": 7, "disagree": 0}, "on_each_pair's_order": {"agree": 20, "disagree": 0, "too_close_to_tell": 1}, "mean_difference": 1.53, "mean_absolute_difference_as_percent_of_the_mean_size": 13.2, "mean_absolute_difference_in_changes_between_members_as_percent_of_their_mean_size": 21.2}, "LDA against r²SCAN+rVV10": {"on_each_member's_sign": {"agree": 7, "disagree": 0}, "on_each_pair's_order": {"agree": 20, "disagree": 0, "too_close_to_tell": 1}, "mean_difference": 3.16, "mean_absolute_difference_as_percent_of_the_mean_size": 27.2, "mean_absolute_difference_in_changes_between_members_as_percent_of_their_mean_size": 47.8}}}, {"quantity": "the wurtzite phase's C33, in GPa", "methods_and_checks": ["DFT, for one domain at 0 K, from structures that the learned potential PET-MAD proposed. Each functional has its own relaxations. Against measurements, the stiffness of stress-free cells in r²SCAN+rVV10 had errors of −16 to +14% (19 values) in AlN and its alloys."], "members": [{"member": "n = 0 (Al48N48)", "r²SCAN+rVV10": 414.0, "r²SCAN": 413.0, "PBEsol": 383.0, "LDA": 401.0}, {"member": "n = 4 (Al44Sc4N48)", "r²SCAN+rVV10": 359.0, "r²SCAN": 358.0, "PBEsol": 331.0, "LDA": 345.0}, {"member": "n = 8 (Al40Sc8N48)", "r²SCAN+rVV10": 313.0, "r²SCAN": 314.0, "PBEsol": 288.0, "LDA": 298.0}, {"member": "n = 12 (Al36Sc12N48)", "r²SCAN+rVV10": 275.0, "r²SCAN": 276.0, "PBEsol": 251.0, "LDA": 258.0}, {"member": "n = 13 (Al35Sc13N48)", "r²SCAN+rVV10": 269.0, "r²SCAN": 271.0, "PBEsol": 245.0, "LDA": 252.0}, {"member": "n = 16 (Al32Sc16N48)", "r²SCAN+rVV10": 236.0, "r²SCAN": 240.0, "PBEsol": 213.0, "LDA": 215.0}, {"member": "n = 20 (Al28Sc20N48)", "r²SCAN+rVV10": 197.0, "r²SCAN": 204.0, "PBEsol": 170.0, "LDA": 163.0}, {"member": "n = 24 (Al24Sc24N48)", "r²SCAN+rVV10": 140.0, "r²SCAN": 150.0}], "agreement": {"margin": 1.5, "all methods": {"on_each_member's_sign": {"agree": 8, "disagree": 0}, "on_each_pair's_order": {"agree": 28, "disagree": 0}}, "r²SCAN against r²SCAN+rVV10": {"on_each_member's_sign": {"agree": 8, "disagree": 0}, "on_each_pair's_order": {"agree": 28, "disagree": 0}, "mean_difference": 2.88, "mean_absolute_difference_as_percent_of_the_mean_size": 1.2, "mean_absolute_difference_in_changes_between_members_as_percent_of_their_mean_size": 4.3}, "PBEsol against r²SCAN+rVV10": {"on_each_member's_sign": {"agree": 7, "disagree": 0}, "on_each_pair's_order": {"agree": 21, "disagree": 0}, "mean_difference": -26.0, "mean_absolute_difference_as_percent_of_the_mean_size": 8.8, "mean_absolute_difference_in_changes_between_members_as_percent_of_their_mean_size": 3.7}, "LDA against r²SCAN+rVV10": {"on_each_member's_sign": {"agree": 7, "disagree": 0}, "on_each_pair's_order": {"agree": 21, "disagree": 0}, "mean_difference": -18.7, "mean_absolute_difference_as_percent_of_the_mean_size": 6.3, "mean_absolute_difference_in_changes_between_members_as_percent_of_their_mean_size": 8.4}}}]}